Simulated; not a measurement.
{"formula": "C14H14F2N2NiO10S2", "space_group": "P-1", "property": "band gap and magnetic moments under pressure", "method": {"name": "r²SCAN+rVV10, from cells of slightly less and more volume with the shape and atoms relaxed, at 0 K", "program": "dft", "known_error": "In our tests of r²SCAN on nine mostly stiff crystals without moments, the gap's dE/d ln V was on average 1.0 eV from the measured one and its dE/dP 7 meV per GPa, though a soft crystal's error per GPa can be many times that, and those tests say nothing of a magnet's slopes."}, "notes": ["Its molecules, chains or layers are only weakly bound to one another, so the modulus, and any slope per GPa, is rough.", "The remaining notes are on the crystal's structure and ground state.", "Without a U, the gap in r²SCAN+rVV10 of a compound with moments on an open d shell can be several times too narrow.", "r²SCAN+rVV10 can choose the wrong magnetic order, or give one to a crystal that really has none."], "caution": "Some of these results are doubtful; see the notes after them.", "structure": {"cell": {"a": 6.914, "b": 7.791, "c": 9.463, "alpha": 100.35, "beta": 106.07, "gamma": 111.8}, "sites": [["N", "2i", 0.2582, 0.1403, 0.2137], ["H", "2i", 0.0181, 0.6056, 0.1828], ["H", "2i", 0.0556, 0.7133, 0.4612], ["H", "2i", 0.0783, 0.7621, 0.841], ["H", "2i", 0.2479, 0.818, 0.0095], ["H", "2i", 0.2653, 0.0945, 0.8465], ["H", "2i", 0.3339, 0.2795, 0.9785], ["H", "2i", 0.3077, 0.3322, 0.6691], ["Ni", "1a", 0, 0, 0], ["C", "2i", 0.1716, 0.6429, 0.2781], ["C", "2i", 0.1926, 0.7039, 0.4317], ["C", "2i", 0.2242, 0.1992, 0.3452], ["C", "2i", 0.3516, 0.6298, 0.2474], ["C", "2i", 0.3967, 0.7522, 0.5462], ["C", "2i", 0.4241, 0.2584, 0.4874], ["C", "2i", 0.4435, 0.3212, 0.6391], ["O", "2i", 0.0486, 0.2045, 0.3468], ["O", "2i", 0.0927, 0.7839, 0.9493], ["O", "2i", 0.2042, 0.1684, 0.8988], ["O", "2i", 0.3658, 0.668, 0.8021], ["O", "2i", 0.4788, 0.0074, 0.8131], ["S", "2i", 0.4833, 0.8248, 0.7498], ["F", "2i", 0.3288, 0.5698, 0.0985]], "relaxed_in": "r²SCAN+rVV10", "starting_structure": "a measured one from the Crystallography Open Database"}, "values": {"gap_slope_with_pressure_meV_per_GPa": -95.7, "gap_slope_with_log_volume_eV": 1.52, "least_direct_gap_slope_with_log_volume_eV": null, "log_moment_slope_with_log_volume": null, "hydrostatic_bulk_modulus_GPa": 15.8}, "ground_state": {"method": "r²SCAN+rVV10", "program": "dft", "energy_above_hull_meV_per_atom": 237, "band_gap_eV": 2.93, "magnetic_order": "ferromagnetic", "kind_of_order_is_decided_in_this_method": false}, "notes_on_the_results": {"notes": ["With 2% less and more volume (steps of 0.02 in ln V), and the shape and atoms relaxed, in the same magnetic order, the pressure changes by +0.34 and −0.29 GPa, which is a bulk modulus of 15.8 GPa. Each 1% of volume changes a by 0.16%, b by 0.72% and c by 0.17%, and the angles too.", "The r²SCAN+rVV10 gap changes by −32 meV when squeezed and by +29 meV when stretched, so dE/d ln V is 1.52 eV and dE/dP is −95.7 meV per GPa.", "The least direct gap changes by −46 meV when squeezed and by +27 meV when stretched. Those make no single slope. The squeezed side alone gives a dE/d ln V of 2.28 eV and the stretched side 1.37, and neither counts as a result.", "The moments are too weak for a slope, at 0.047 μB per atom. From the squeezed cell to the stretched one, the integral of the spin density's size is 0.047, 0.047 and 0.047 μB per atom.", "The remaining notes are on the crystal's structure and ground state.", "Its volume ends 5% smaller than in the measured structure from which it began. The calculation leaves out thermal and zero-point expansion.", "The magnetic order is undecided, since the lowest states are too close to rank with confidence."]}, "run_times": {"this_property": ["r²SCAN+rVV10 relaxation in a fixed cell, 11 runs (45 atoms, 100 k-points, spin-polarised): from 64 s (5 steps) to 7.5 min (10 steps) on 16 vCPUs, summing to 40 min.", "r²SCAN+rVV10 single point with band energies, 3 runs (45 atoms, 100 k-points, bands at 77 k-points, spin-polarised): 62 to 82 s each on 16 vCPUs (Intel Xeon), summing to 3.5 min.", "Together these used 12 vCPU-hours."]}}